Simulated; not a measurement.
{"formula": "LaV(PO4)2", "space_group": "C2", "property": "surface energy and band edges", "of": {"face": "(1 0 -1)", "termination": "O, with half a plane of O at 0.23 Å and O at 0.61 Å beneath it as cut"}, "method": {"name": "r²SCAN+U (U = 1 eV on V) on a slab", "program": "dft"}, "notes": ["The cut isn't flat, but goes round some atoms.", "The cut breaks 7.3 V–O (2.04 to 2.09 Å) and 3.7 La–O (2.54 Å) bonds per nm², for the two new faces together.", "In the slab, the orbitals that have a U started from the crystal's own filling. The free atoms were slightly shaken. The outer ions' other fillings weren't searched, and one may lie lower.", "The slab is bare and stoichiometric. A learned potential (PET-OMat) chose its cut and starting positions, from which r²SCAN+U relaxed it.", "The remaining notes are on the crystal's structure and ground state.", "In our tests on oxides, the gap in r²SCAN with a U missed measured ones by 0.5 eV on average, and was about as often too wide as too narrow.", "r²SCAN+U can choose the wrong magnetic order, or give one to a crystal that really has none."], "caution": "Some of these results are doubtful; see the notes after them.", "structure": {"cell": {"a": 7.942, "b": 5.236, "c": 7.281, "beta": 93.92}, "sites": [["La", "2a", 0, 0, 0], ["V", "2b", 0, 0.9639, 0.5], ["P", "4c", 0.1313, 0.4598, 0.2787], ["O", "4c", 0.0088, 0.2313, 0.2969], ["O", "4c", 0.0345, 0.7161, 0.2805], ["O", "4c", 0.1997, 0.4249, 0.087], ["O", "4c", 0.2385, 0.9528, 0.5599]], "relaxed_in": "r²SCAN+U (U = 1 eV on V)", "starting_structure": "a calculated one from the Alexandria database", "slab": {"atoms": 96, "thickness_A": 11.1, "surface_cell": {"a": 10.47, "b": 10.4, "gamma": 90.0}}}, "values": {"surface_energy_J_per_m2": null, "ionisation_energy_eV": null, "electron_affinity_eV": null}, "ground_state": {"method": "r²SCAN+U", "program": "dft", "energy_above_hull_meV_per_atom": 22, "magnetic_order": "antiferromagnetic"}, "notes_on_the_results": {"notes": ["The slab, or the cell that it's set against, may not have kept the crystal's state of spins and orbitals. So its figures are unreliable, and none is given as a value."], "on_the_method": {"known_error": "None applies, since it gives no value."}}, "run_times": {"this_property": ["The learned potential PET-OMat, first guess at the structure, which DFT may not use (24 atoms): 14 s on 4 vCPUs (AMD EPYC).", "The learned potential PET-OMat, screening and relaxations of candidate slabs, 3 runs (at most 96 atoms): from 3.4 min (1 face) to 19 min (12 faces) on 16 vCPUs (AMD EPYC), summing to 25 min.", "r²SCAN+U relaxation in a fixed cell, 8 runs (spin-polarised): from 34 s (24 atoms, 40 k-points, 6 steps) to 9.2 min (144 atoms, 4 k-points, cell with vacuum, 9 steps) on 16 vCPUs, summing to 33 min.", "r²SCAN+U single point, 10 runs (spin-polarised): from 14 s (24 atoms, 40 k-points) to 2.9 min (120 atoms, 9 k-points, cell with vacuum) on 16 vCPUs (AMD EPYC), summing to 12 min.", "r²SCAN+U single point with band energies, 3 runs (spin-polarised): from 9 s (24 atoms, 32 k-points, bands at 1 k-point) to 6.5 min (144 atoms, 4 k-points, bands at 14 k-points, cell with vacuum) on 16 vCPUs (AMD EPYC), summing to 13 min.", "HSE06 single point (24 atoms, 32 k-points, spin-polarised): 59 s on 16 vCPUs (AMD EPYC).", "HSE06 single point (72 atoms, 4 k-points, spin-polarised, cell with vacuum): 92 min on 32 vCPUs (AMD EPYC).", "HSE06 single point, unfinished (96 atoms, 4 k-points, spin-polarised, cell with vacuum): 5.0 h on 32 vCPUs (AMD EPYC).", "Together these used 231 vCPU-hours.", "These runs were for 3 cuts of its faces together."]}}